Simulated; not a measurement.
{"formula": "C14H14AgN5O2", "space_group": "P2/c", "property": "Bader charges", "method": {"name": "r²SCAN+rVV10, with Bader's analysis of the density", "program": "our DFT code", "known_error": "In our tests on over 100 crystals, our DFT code's and VASP's mean charges of an element differed by 0.01 e in the median, and by about 0.3 e at most, in perchlorates, where our DFT code's match a calculation with all the electrons."}, "notes": ["Sites are numbered by element in the order of the structure's list, and are given only where an element's atoms differ by 0.05 e or more.", "A Bader charge is not an oxidation state: in a salt it's usually smaller, and in an alloy it also counts how the atoms share the space.", "Our own script averages the atoms' charges, and gives any maximum of the density on a bond between two like atoms of a non-metal or metalloid to those atoms.", "The remaining notes are on the crystal's structure and ground state.", "r²SCAN+rVV10 puts Cu's and Ag's filled d levels too high, so such a compound's gap is typically 0.6 to 1.1 eV too narrow, and can close."], "structure": {"cell": {"a": 4.799, "b": 7.219, "c": 20.662, "beta": 101.38}, "sites": [["Ag", "2e", 0, 0.1889, 0.25], ["C", "4g", 0.1782, 0.2988, 0.9593], ["C", "4g", 0.1965, 0.0951, 0.9484], ["C", "4g", 0.3178, 0.0859, 0.6739], ["C", "4g", 0.3681, 0.0289, 0.9013], ["C", "4g", 0.3985, 0.16, 0.389], ["C", "4g", 0.4251, 0.2154, 0.1529], ["C", "4g", 0.4893, 0.1529, 0.6326], ["O", "4g", 0.011, 0.494, 0.8018], ["N", "2e", 0, 0.5985, 0.25], ["N", "4g", 0.0783, 0.0326, 0.478], ["N", "4g", 0.2816, 0.0952, 0.1835], ["H", "4g", 0.046, 0.3272, 0.9952], ["H", "4g", 0.0944, 0.3693, 0.9126], ["H", "4g", 0.2022, 0.1798, 0.6999], ["H", "4g", 0.2851, 0.2621, 0.4121], ["H", "4g", 0.3921, 0.3535, 0.9776], ["H", "4g", 0.3938, 0.3608, 0.1626], ["H", "4g", 0.4911, 0.3012, 0.8726]], "relaxed_in": "r²SCAN+rVV10", "starting_structure": "a measured one from the Crystallography Open Database"}, "values": {"mean_charges_e": {"Ag": 0.61, "C": 0.23, "O": -0.64, "N": -0.75, "H": 0.08}, "charges_of_unlike_sites_e": {"C1": -0.05, "C2": 0.69, "C3": 0.53, "C4": -0.01, "C5": -0.01, "C6": 0.53, "C7": -0.03, "N1": 0.47, "N2": -0.81, "N3": -1.3, "H1": 0.07, "H2": 0.08, "H3": 0.12, "H4": 0.09, "H5": 0.03, "H6": 0.1, "H7": 0.08}, "mean_basin_volumes_Å3": {"Ag": 21.2, "C": 9.5, "O": 16.2, "N": 12.7, "H": 6.6}}, "ground_state": {"method": "r²SCAN+rVV10", "program": "our DFT code", "energy_above_hull_meV_per_atom": 332, "magnetic_order": "none"}, "notes_on_the_results": {"notes": ["The basins leave out 2% of the cell, where the density is under 0.001 electrons per bohr³."]}, "run_times": {"this_property": ["Our DFT code, r²SCAN+rVV10 single point with Bader charges (72 atoms, 70 k-points): 45 s on 16 vCPUs (AMD EPYC)."]}}